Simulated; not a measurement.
{"formula": "FeCO3", "space_group": "R-3c", "property": "how the gap and the moments change with volume and pressure", "method": {"name": "a calculation under pressure, starting from the crystal as relaxed in PBE+D3", "program": "our DFT code", "run_in": "PBE+D3", "as_run": ["Our DFT code calculated the response to pressure, in PBE+D3."], "in_general": "The crystal is held at 2% less and more volume, or 1% if its gap is narrow, with its shape and atoms relaxed, in the ground state's own method and magnetic order. The gap is that method's own, and not a hybrid's. No slope counts where the two sides differ widely, as when another band edge or spin state takes over. Our DFT code or VASP gives each cell's forces, stress, moments and levels. Our DFT code relaxes the atoms, and our own scripts do so for VASP, whose stress they correct for its cutoff. They also choose the cells and take differences."}, "notes": ["These calculations were built for searches that have targets. A number that is said to meet or count for no target, or not to be judged, is one that we don't rely on."], "caution": "Some of these results are doubtful; see the notes after them.", "values": {"gap's_slope_with_the_logarithm_of_the_volume_in_eV": null, "gap's_slope_with_pressure_in_meV_per_GPa": null, "least_direct_gap's_slope_with_the_logarithm_of_the_volume_in_eV": null, "growth_of_the_moments_for_1%_more_volume_in_%": null, "bulk_modulus_under_hydrostatic_pressure_in_GPa": null}, "structure": {"cell": {"a": 4.694, "c": 15.231}, "sites": [["Fe", "6b", 0, 0, 0], ["C", "6a", 0, 0, 0.25], ["O", "18e", 0.2757, 0, 0.25]], "relaxed_in": "PBE+D3", "starting_structure": "a measured one from the Crystallography Open Database"}, "notes_on_the_results": {"notes": ["Our DFT code calculated the response to pressure, in PBE+D3.", "Under pressure: the cell's shape doesn't follow smoothly, so the numbers that follow may be far off, and don't count as results. With 1% less and more volume (steps of 0.01 in ln V), and the shape and atoms relaxed, in the same magnetic order, the pressure changes by +1.19 and −1.13 GPa, which is a bulk modulus of 116 GPa. Each 1% of volume changes a by 0.32% and c by 0.58%. The PBE+D3 gap changes by −3 meV when squeezed and by −59 meV when stretched. Those make no single slope, as the top of the valence bands moves to another k-point when stretched. The squeezed side alone gives a dE/d ln V of 0.26 eV and the stretched side −5.94, and neither counts for a target. The least direct gap changes by −3 meV when squeezed and by −33 meV when stretched. Those make no single slope. The squeezed side alone gives a dE/d ln V of 0.30 eV and the stretched side −3.28, and neither counts for a target. The integral of the spin density's size, which is 0.77 μB per atom, changes by −0.12% when squeezed and by +0.12% when stretched, so d ln m/d ln V is 0.12."], "on_the_method": {"caveats": ["D3's coefficients change steeply with this crystal's size, which may have given it a false cell, energy, modulus or magnetic order."]}}, "run_times": {"this_calculation": ["Our DFT code, PBE+D3 relaxation in a fixed cell, 9 runs (20 atoms, 200 k-points, spin-polarised): from 68 s (6 steps) to 3.7 min (8 steps) on 16 vCPUs, summing to 19 min.", "Our DFT code, PBE+D3 single point with band energies, 3 runs (20 atoms, 200 k-points, spin-polarised): from 31 s (bands at 197 k-points) to 54 s (bands at 203 k-points) on 16 vCPUs (AMD EPYC), summing to 2.0 min.", "Together these used 5.7 vCPU-hours."]}}